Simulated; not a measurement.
{"formula": "YZnSn2", "space_group": "P4/nmm", "property": "vacancy", "of": {"defect": "Sn vacancy", "site": ["Sn", "2c", 0.25, 0.25, 0.8224], "charge": 0}, "method": {"name": "r²SCAN supercell, relaxed in a fixed cell", "program": "dft", "known_error": "In 25 pure metals the vacancy's energy was 0.3 eV from the measured one on average and up to 1.1 eV off; no alloy or metallic compound was checked, and of magnetic compounds only two oxides, whose O vacancies were 0.3 and 0.9 eV too high."}, "notes": ["It is in a supercell of 48 atoms that repeats every 9.7 Å.", "Its cell was run without spin, so no moment was looked for.", "An element's sites are numbered in the order in which the structure lists them.", "The values leave out spin–orbit coupling.", "The remaining notes are on the crystal's structure and ground state.", "r²SCAN puts grey tin, the reference for Sn, about 0.1 eV per atom too far below white tin, the metal (against the real difference in Mehl et al., arXiv:2010.07168). So a metal's formation energy can be about 0.1 eV too high for each Sn atom, as our fit to measured intermetallics also finds, with a wide scatter. That changes its energy above the hull only where elemental Sn is a competing phase."], "caution": "Some of these results are doubtful; see the notes after them.", "values": {"formation_energy_with_its_atom_put_in_its_element_eV": 1.04, "the_same_with_no_atom_moved_eV": 1.67, "element_as": "grey Sn (space group Fd-3m)", "change_of_net_moment_muB": null}, "structure": {"origin_choice": 2, "cell": {"a": 4.334, "c": 9.9}, "sites": [["Y", "2c", 0.25, 0.25, 0.2497], ["Zn", "2a", 0.75, 0.25, 0], ["Sn", "2b", 0.75, 0.25, 0.5], ["Sn", "2c", 0.25, 0.25, 0.8224]], "relaxed_in": "r²SCAN", "starting_structure": "a calculated one from the Materials Project"}, "ground_state": {"method": "r²SCAN", "program": "dft", "energy_above_hull_meV_per_atom": 32, "magnetic_order": "none"}, "notes_on_the_results": {"notes": ["Of the sites that DFT relaxed, the cheapest is Sn2. The energy with no atom moved is rough, since it adds the gain by relaxing as found on the relaxation's coarser k-points.", "Relaxing moves the nearest atoms: 4 Zn by 0.45 Å inwards on average; 4 Y by 0.05 Å outwards on average. The distances that shorten by 0.4 Å or more, to under 3.6 Å, are 4 Zn–Zn from 3.06 to 2.58 Å.", "The final run's finer k-points raised the vacancy's energy by 0.09 eV, which is included. The vacancy is set against the supercell relaxed without it, which lies 0.02 eV above the undistorted crystal. A learned potential (PET-OMat) gave DFT its first guesses, and found no other low minimum by pushing the atoms around this vacancy. From the undistorted crystal, DFT reached the same energy. Also relaxed: Sn1, 0.11 eV higher (its largest move is Sn's 0.48 Å and its shortest new contact is Sn–Sn at 3.44 Å).", "The crystal lies above a mixture that has elemental Sn, so Sn's chemical potential in it may be above the element's, which would raise the energy by as much."]}, "run_times": {"this_property": ["The learned potential PET-OMat, relaxations of a supercell with a vacancy (47 atoms, 2 defect positions): 49 s on 16 vCPUs (AMD EPYC).", "r²SCAN relaxation in a fixed cell, 6 runs (18 k-points): from 64 s (47 atoms, 5 steps) to 2.0 min (48 atoms, 8 steps) on 16 vCPUs (AMD EPYC), summing to 9.0 min.", "r²SCAN single point, 6 runs: from 31 s (47 atoms, 18 k-points) to 4.6 min (48 atoms, 144 k-points) on 16 vCPUs (AMD EPYC), summing to 13 min.", "r²SCAN single point (8 atoms, 108 k-points): 11 s on 4 vCPUs (AMD EPYC).", "Together these used 6.1 vCPU-hours.", "Its runs, timed or not, include those on the perfect crystal, but not any shared ones behind its element's energy."]}}